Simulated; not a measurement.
{"formula": "Y2RhSi3", "space_group": "Fmmm", "property": "relaxed structure and formation energy", "method": {"name": "r²SCAN", "program": "dft", "known_error": "On alloys and other crystals with few anions or none in our tests, it missed measured formation enthalpies by 0.05 eV per atom and volumes by 1.5% on average. Its competing phases and elements may have used any of our builds. Put on one zero, their energies agreed within 0.13 meV per atom in nine of ten, but about one magnetic run in fifty ended in another state."}, "notes": ["A learned potential took the relaxation's first steps, and DFT finished it. No distortion of lower symmetry was looked for, except any that an order of spins or orbitals brings, so the crystal may be unstable against one.", "The hull is built from a list of measured and predicted phases of these elements, in the same method. Most of those were relaxed by a learned potential and then loosely by DFT, which in a few left the potential's cell as it was.", "In our tests the cohesive energies of 22 transition metals missed by 0.4 eV per atom on average, and a compound carries its elements' errors in proportion.", "The states at the Fermi level are averaged over about 0.1 eV.", "A label such as Y1 counts that element's sites, in the structure's order.", "The formation energy is relative to hcp Y (ferromagnetic in r²SCAN, unlike the real metal; the moments lower that metal by about 40 meV per Y atom), fcc Rh and diamond Si."], "values": {"formation_energy_eV_per_atom": -0.997, "energy_above_hull_meV_per_atom": 5, "cohesive_energy_eV_per_atom": 5.61, "band_gap_eV": 0.0, "states_at_fermi_level_per_eV_per_atom": 0.22, "unenhanced_sommerfeld_coefficient_mJ_per_K2_per_mol_of_atoms": 0.51, "density_g_per_cm3": 5.24, "volume_Å3_per_atom": 19.27, "magnetic_order": "none", "dimensions_of_bonding": 3, "is_polar": false, "nearest_neighbours_Å": {"Rh–Si": 2.33, "Y–Si": 3.09}, "neighbours": {"Y1": "8 Si (4 at 3.09 and 4 at 3.10 Å) and 4 Rh at 3.10 Å", "Y2": "10 Si (6 at 3.10 and 4 at 3.11 Å) and 2 Rh at 3.10 Å", "Rh": "3 Si (2 at 2.33 and 1 at 2.34 Å) and 6 Y at 3.10 Å", "Si1": "1 Rh at 2.34 Å, 2 Si at 2.35 Å and 6 Y at 3.10 Å", "Si2": "1 Rh at 2.33 Å, 2 Si at 2.35 and 2.36 Å and 6 Y (2 at 3.09, 2 at 3.10 and 2 at 3.11 Å)"}, "lowest_mixture_of_other_formulas": [{"formula": "Y2Rh3Si5", "space_group": "C2/c", "share_of_atoms": 0.556, "formation_energy_eV_per_atom": -1.026, "structure_is_from": "the Materials Project"}, {"formula": "YSi", "space_group": "Cmcm", "share_of_atoms": 0.444, "formation_energy_eV_per_atom": -0.9, "structure_is_from": "the Materials Project"}], "energy_above_that_mixture_meV_per_atom": -26}, "structure": {"cell": {"a": 8.105, "b": 8.123, "c": 14.05}, "sites": [["Y", "8f", 0.25, 0.25, 0.25], ["Y", "8g", 0.2494, 0, 0], ["Rh", "8i", 0, 0, 0.3336], ["Si", "8i", 0, 0, 0.1672], ["Si", "16m", 0, 0.2486, 0.4162]], "relaxed_in": "r²SCAN", "before_relaxation": {"source": "a calculated one from the Alexandria database", "space_group": "Fmmm", "cell": {"a": 8.061, "b": 8.163, "c": 14.128}, "sites": [["Y", "8f", 0.25, 0.25, 0.25], ["Y", "8g", 0.2494, 0, 0], ["Rh", "8i", 0, 0, 0.3333], ["Si", "8i", 0, 0, 0.1666], ["Si", "16m", 0, 0.2493, 0.4165]]}}, "notes_on_the_results": {"notes": ["The crystal lies 5 meV per atom above another structure of this formula, one from the Materials Project in space group P6_3/mmc. That structure has a formation energy of −1.002 eV per atom and 19.0 Å³ per atom, and is listed with 24 atoms in its primitive cell. On its own mesh of k-points, that structure's gap is zero in r²SCAN. The Materials Project or the COD lists a sample in that space group.", "No lower state came from starting with parallel spins.", "Its electrons could fill whole bands, but these overlap the next by at least 0.91 eV."]}, "run_times": {"relaxation_and_ground_state": ["The learned potential PET-MAD, first guess at the structure, which DFT may not use (12 atoms): 13 s on 4 vCPUs (AMD EPYC).", "r²SCAN single point, 4 runs (12 atoms): from 11 s (36 k-points, spin-polarised) to 23 s (144 k-points, spin-polarised, light settings) on 4 vCPUs (Intel Xeon), summing to 68 s.", "r²SCAN single point (12 atoms, 400 k-points): 9 s on 16 vCPUs (Intel Xeon).", "r²SCAN relaxation (12 atoms, 192 k-points, 5 steps): 5 s on 16 vCPUs (AMD EPYC).", "r²SCAN single point with band energies (12 atoms, 180 k-points, bands at 160 k-points): 8 s on 16 vCPUs (AMD EPYC).", "Together these used 11 vCPU-minutes."]}}